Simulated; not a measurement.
{"formula": "HfTi3", "space_group": "Pmmn", "property": "electric field gradients and quadrupole couplings", "method": {"name": "r²SCAN", "program": "dft", "known_error": "In our tests on 74 crystals, 83 quadrupole couplings of various elements lay typically 10% from the measured ones, and within 25% four times in five, though small ones can be far off."}, "notes": ["The gradients are for atoms at rest. Vzz is the tensor's principal value of largest size. A coupling is the size of eQVzz/h, for the isotope's tabulated quadrupole moment Q (Stone, IAEA, INDC(NDS)-0833, 2021). A site's number counts its element's sites in the structure's order.", "Spin–orbit coupling is left out, which can move the gradients at and beside Hf. In our tests it moved some heavy elements' by next to nothing, and Bi's in Bi₂Se₃ by over half."], "caution": "Some of these results are doubtful; see the notes after them.", "structure": {"origin_choice": 2, "cell": {"a": 4.73, "b": 6.012, "c": 5.228}, "sites": [["Hf", "2a", 0.25, 0.25, 0.1584], ["Ti", "2b", 0.25, 0.75, 0.1846], ["Ti", "4e", 0.25, 0.0039, 0.6604]], "relaxed_in": "r²SCAN", "starting_structure": "a calculated one from the Open Quantum Materials Database"}, "values": {"sites": {"Hf": {"Vzz_1e21_V_per_m2": 10.7, "asymmetry": 0.07, "isotope": "177Hf", "quadrupole_coupling_size_MHz": 869, "highest_NQR_line_MHz": 186}, "Ti1": {"Vzz_1e21_V_per_m2": 1.74, "asymmetry": 0.46, "Vzz_axis": "along a", "isotope": "49Ti", "quadrupole_coupling_size_MHz": 10.4, "highest_NQR_line_MHz": 2.18}, "Ti2": {"Vzz_1e21_V_per_m2": 1.87, "asymmetry": 0.43, "Vzz_axis": "along a", "isotope": "49Ti", "quadrupole_coupling_size_MHz": 11.1, "highest_NQR_line_MHz": 2.34}}}, "ground_state": {"method": "r²SCAN", "program": "dft", "energy_above_hull_meV_per_atom": 44, "magnetic_order": "none"}, "notes_on_the_results": {"notes": ["At Hf, a coarser mesh of k-points may change the gradient by up to a quarter, or by 0.04 × 10²¹ V/m² where it is small."]}, "run_times": {"this_property": ["r²SCAN single point with electric field gradients, 2 runs (8 atoms): 14 s (1,260 k-points) and 26 s (2,640 k-points) on 16 vCPUs (AMD EPYC)."]}}